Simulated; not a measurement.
{"formula": "TiTa2Si", "space_group": "Cmcm", "property": "electric field gradients and quadrupole couplings", "method": {"name": "r²SCAN", "program": "dft", "known_error": "In our tests on 74 crystals, 83 quadrupole couplings of various elements lay typically 10% from the measured ones, and within 25% four times in five, though small ones can be far off."}, "notes": ["The gradients are for atoms at rest. Vzz is the tensor's principal value of largest size. A coupling is the size of eQVzz/h, for the isotope's tabulated quadrupole moment Q (Stone, IAEA, INDC(NDS)-0833, 2021).", "Spin–orbit coupling is left out, which can move the gradients at and beside Ta. In our tests it moved some heavy elements' by next to nothing, and Bi's in Bi₂Se₃ by over half."], "caution": "Some of these results are doubtful; see the notes after them.", "values": {"sites": {"Ti": {"Vzz_1e21_V_per_m2": -2.25, "asymmetry": 0.53, "Vzz_axis": "along a", "isotope": "49Ti", "quadrupole_coupling_size_MHz": 13.5, "highest_NQR_line_MHz": 2.8}, "Ta": {"Vzz_1e21_V_per_m2": 9.89, "asymmetry": 0.98, "isotope": "181Ta", "quadrupole_coupling_size_MHz": 758, "highest_NQR_line_MHz": 146}, "Si": {"Vzz_1e21_V_per_m2": 1.34, "asymmetry": 0.99}}}, "structure": {"cell": {"a": 3.457, "b": 9.706, "c": 8.026}, "sites": [["Ti", "4c", 0, 0.0506, 0.25], ["Ta", "8f", 0, 0.3608, 0.0468], ["Si", "4c", 0, 0.7591, 0.25]], "relaxed_in": "r²SCAN", "starting_structure": "a calculated one from the Alexandria database"}, "ground_state": {"method": "r²SCAN", "program": "dft", "energy_above_hull_meV_per_atom": 98, "magnetic_order": "none"}, "notes_on_the_results": {"notes": ["At Ta and Si, a coarser mesh of k-points may change the gradient by up to a quarter, or by 0.04 × 10²¹ V/m² where it is small.", "Where the asymmetry is near 1, Vzz's sign and axis say little."]}, "run_times": {"this_property": ["r²SCAN single point with electric field gradients, 2 runs (8 atoms): 8 s (1,512 k-points) and 11 s (3,024 k-points) on 16 vCPUs (AMD EPYC)."]}}